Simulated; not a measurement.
{"formula": "La7Pd5In6Ge3", "space_group": "P-6", "property": "electric field gradients and quadrupole couplings", "method": {"name": "r²SCAN", "program": "our DFT code", "known_error": "In our tests on 74 crystals, 83 quadrupole couplings of various elements lay typically 10% from the measured ones, and within 25% four times in five, though small ones can be far off."}, "notes": ["The gradients are for atoms at rest. Vzz is the tensor's principal value of largest size. A coupling is the size of eQVzz/h, for the isotope's tabulated quadrupole moment Q (Stone, IAEA, INDC(NDS)-0833, 2021). A site's number counts its element's sites in the structure's order.", "Spin–orbit coupling is left out, which can move the gradients at and beside In. In our tests it moved some heavy elements' by next to nothing, and Bi's in Bi₂Se₃ by over half."], "caution": "Some of these results are doubtful; see the notes after them.", "structure": {"cell": {"a": 11.805, "c": 4.295}, "sites": [["La", "1a", 0, 0, 0], ["La", "3j", 0.0739, 0.3816, 0], ["La", "3j", 0.3793, 0.3004, 0], ["Pd", "1c", "1/3", "2/3", 0], ["Pd", "1e", "2/3", "1/3", 0], ["Pd", "3k", 0.2509, 0.0866, 0.5], ["In", "3k", 0.1654, 0.6459, 0.5], ["In", "3k", 0.5175, 0.169, 0.5], ["Ge", "3k", 0.0838, 0.8426, 0.5]], "relaxed_in": "r²SCAN", "starting_structure": "a guess, made by putting other elements into another crystal's structure, and relaxing or resizing it with learned potentials"}, "values": {"sites": {"La1": {"Vzz_1e21_V_per_m2": -3.08, "asymmetry": 0.0, "isotope": "139La", "quadrupole_coupling_size_MHz": 15.3, "highest_NQR_line_MHz": 3.28}, "La2": {"Vzz_1e21_V_per_m2": 5.85, "asymmetry": 0.4, "isotope": "139La", "quadrupole_coupling_size_MHz": 29.1, "highest_NQR_line_MHz": 6.14}, "La3": {"Vzz_1e21_V_per_m2": 12.2, "asymmetry": 0.38, "isotope": "139La", "quadrupole_coupling_size_MHz": 61.0, "highest_NQR_line_MHz": 12.9}, "Pd1": {"Vzz_1e21_V_per_m2": -0.93, "asymmetry": 0.0, "isotope": "105Pd", "quadrupole_coupling_size_MHz": 14.8, "highest_NQR_line_MHz": 4.44}, "Pd2": {"Vzz_1e21_V_per_m2": null}, "Pd3": {"Vzz_1e21_V_per_m2": 20.9, "asymmetry": 0.1, "isotope": "105Pd", "quadrupole_coupling_size_MHz": 334, "highest_NQR_line_MHz": 99.9}, "In1": {"Vzz_1e21_V_per_m2": -7.7, "asymmetry": 0.3, "Vzz_axis": "along c", "isotope": "115In", "quadrupole_coupling_size_MHz": 144, "highest_NQR_line_MHz": 23.8}, "In2": {"Vzz_1e21_V_per_m2": 11.1, "asymmetry": 0.38, "Vzz_axis": "at right angles to c", "isotope": "115In", "quadrupole_coupling_size_MHz": 206, "highest_NQR_line_MHz": 34.0}, "Ge": {"Vzz_1e21_V_per_m2": 10.2, "asymmetry": 0.33, "isotope": "73Ge", "quadrupole_coupling_size_MHz": 48.1, "highest_NQR_line_MHz": 7.95}}}, "ground_state": {"method": "r²SCAN", "program": "our DFT code", "energy_above_hull_meV_per_atom": 0, "magnetic_order": "none"}, "notes_on_the_results": {"notes": ["In 10²¹ V/m², Vzz comes out as +0.35 (asymmetry 0.00) at Pd2. That isn't given as a value, since it changes much with the k-points.", "By Löwdin's projections, In1's p orbital along the axis of Vzz holds 0.81 electrons, and the two across it 0.67 each on average; In2's p orbital along the axis of Vzz holds 0.65 electrons, and the two across it 0.79 each on average. These counts move charge from anions to cations, so they compare only between sites with like neighbours, and to about 0.03 electron. In our tests an imbalance of under 0.2 electron followed the gradient poorly.", "The gradient at Pd1 and Pd3 is what is left of large parts that cancel. In our repeats of gradients over 0.3 × 10²¹ V/m² that passed our other checks, our DFT code's and VASP's sizes differed by over a quarter at 3 of 36 sites of Pd and 12 of 55 of Pt.", "At La1, La2, La3, Pd1, Pd3 and Ge, a coarser mesh of k-points may change the gradient by up to a quarter, or by 0.04 × 10²¹ V/m² where it is small."]}, "run_times": {"this_property": ["Our DFT code, r²SCAN single point with electric field gradients, 2 runs (21 atoms): 77 s (300 k-points) and 88 s (540 k-points) on 16 vCPUs (Intel Xeon).", "Our DFT code, r²SCAN single point (21 atoms, 300 k-points): 80 s on 16 vCPUs (Intel Xeon).", "Together these used 65 vCPU-minutes."]}}